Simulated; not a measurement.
{"material": "amorphous Mg₀.₅Y₀.₅O₀.₉₁N₀.₂₃ on monolayer WS₂", "family": "amorphous insulators on monolayer channels", "design": {"channel": "WS2", "host": "Y", "guest": "Mg", "share": 0.5, "nitrogen": 0.2}, "what": "one periodic stack of amorphous Mg₀.₅Y₀.₅O₀.₉₁N₀.₂₃ and monolayer WS₂, with two interfaces", "formula": "Mg29W12Y29H8N13O57S24", "method": "A stack is periodic, with one perfect trigonal prismatic sheet of 12 formula units between the two faces of a film of the insulator. The film was melted and quenched alone by the learned potential PET-MAD, with every mass set to 25 u, and four hydrogens on each face, which extra anions balance (two H₂O in an oxide). Restraints kept it within 21 Å, the anions apart, and each hydrogen on an anion near its face. That potential, with D3's dispersion, laid the sheet on the film and set the stack's height. Then r²SCAN+rVV10 relaxed its atoms for up to about eight steps at Γ, and r²SCAN at one other k-point lined up the sheet and the film's middle by the potentials at their atoms. The insulator's edges are medians over 6 cells of the glass alone, which PET-MAD quenched and r²SCAN relaxed. They are from PBE0 with 1/ε∞ of exact exchange, in one snapshot of PET-MAD's zero-point and 300 K vibrations. The sheet is cut from the 2H crystal, as r²SCAN+rVV10 relaxes that. Its edges are the free sheet's in HSE06, each moved as spin–orbit coupling moves r²SCAN's. The code is our DFT code, but for the crystal, the spin–orbit shifts and the glass's ε∞, which are VASP's.", "check_against_measurements": {"summary": "This method failed its check, against 20 barriers for holes by photoemission on MoS₂ and WS₂ of one or more layers. A change of insulator was 1.31 eV off (root mean square), where 0.5 was allowed and predicting no change gives 1.28. The values were 1.0 eV off, and the worst, one each of TiO₂ and ZnO, 2.5 eV. Three changes of channel on silica were 0.95 eV off, against 0.57. Six conduction edges by internal photoemission were from 0.4 eV too low to 1.4 eV too high. These figures are from before hydrogen was tethered to the anions in the melt. The channel's gap, which the barrier for electrons subtracts, is unchecked, as are the density, the permittivity and the bonds.", "properties": {}}, "caveats": ["The barriers rest on the dipoles of the film's faces, which the potential and the assumed amount of hydrogen set, and the standard errors leave that out. The potential feels no long-range field, and nothing keeps a film unpolarised. So a stack's barriers are for the film's middle, between faces whose own can differ by 2 eV. An insulator that is grown on a sheet may meet it quite differently, and its screening of the sheet's gap isn't included.", "A stack has a gap if r²SCAN gives it over 0.3 eV at its one k-point. The others are averaged in, and the mean is unsound if they are the majority.", "By our own rule, a cell is partly crystallised if its cations' strongest Bragg peak is over half a perfect crystal's. Glassy ones have 0.15 to 0.4 of it, and some lie between.", "The hybrid's gaps of these glasses can miss those of real films by about 2 eV either way. Silica's is 9.9 eV against a measured 8.9 (Afanas'ev and Stesmans, 2000).", "The quick quench leaves defects in some films, such as molecules of water, or silicon with under four anions."], "against_photoemission": "This very pair wasn't compared. In the check's Y₂O₃ on monolayer WS₂, the barrier for holes is 1.40 eV below one group's measured value. Nitrogen moves the valence edge, and this design may miss by another amount.", "this_stack": {"electron_barrier_ev": null, "hole_barrier_ev": null, "r2scan_gap_at_one_k_point_ev": 0.141}, "mean_of_all_stacks": {"electron_barrier_ev": null, "hole_barrier_ev": null, "percent_with_a_gap": 31.25}, "partly_crystallised": false, "strongest_bragg_peak_of_the_cations": 0.273, "closest_pair_across_without_hydrogen": {"atoms": "S–N", "angstrom": 2.98}, "hydrogens_on_no_anion": 0, "oxygens_with_two_or_more_hydrogens": 0, "quench_ps": 15.3, "structure_from_learned_potential": {"lattice_angstrom": [[10.97, 0.0, 0.0], [-5.485, 9.5, 0.0], [0.0, 0.0, 25.169]], "sites_fractional": [["W", 0.1456, 0.6685, 0.0561], ["S", 0.8119, 0.3328, 0.9942], ["S", 0.8126, 0.3349, 0.1191], ["W", 0.3105, 0.0001, 0.0565], ["S", 0.9787, 0.6665, 0.9938], ["S", 0.9788, 0.6682, 0.1183], ["W", 0.1461, 0.1674, 0.0567], ["S", 0.8114, 0.8352, 0.9937], ["S", 0.8139, 0.8339, 0.117], ["W", 0.3129, 0.5022, 0.0562], ["S", 0.9807, 0.1694, 0.9958], ["S", 0.9786, 0.1676, 0.1185], ["W", 0.4769, 0.8331, 0.0578], ["S", 0.1457, 0.5012, 0.9942], ["S", 0.1462, 0.503, 0.118], ["W", 0.4798, 0.3356, 0.0564], ["S", 0.1463, 0.0022, 0.9936], ["S", 0.1442, 0.0005, 0.1183], ["W", 0.6452, 0.6669, 0.0558], ["S", 0.3124, 0.3348, 0.9943], ["S", 0.3127, 0.3352, 0.1182], ["W", 0.8116, 0.0012, 0.0567], ["S", 0.4785, 0.6689, 0.9944], ["S", 0.4789, 0.6664, 0.119], ["W", 0.6457, 0.1691, 0.0573], ["S", 0.3131, 0.8347, 0.9945], ["S", 0.31, 0.8346, 0.1192], ["W", 0.8121, 0.5001, 0.0563], ["S", 0.4783, 0.1673, 0.9954], ["S", 0.4769, 0.1679, 0.1181], ["W", 0.9796, 0.8344, 0.0554], ["S", 0.6459, 0.5002, 0.9938], ["S", 0.6463, 0.5017, 0.1183], ["W", 0.9787, 0.3352, 0.0568], ["S", 0.6412, 0.9999, 0.9967], ["S", 0.645, 0.0029, 0.119], ["Y", 0.09, 0.0998, 0.7741], ["O", 0.3505, 0.7836, 0.2511], ["O", 0.6408, 0.2223, 0.5784], ["O", 0.5586, 0.8238, 0.3228], ["Y", 0.5706, 0.1935, 0.6668], ["Mg", 0.6192, 0.576, 0.8027], ["O", 0.5512, 0.9535, 0.8036], ["O", 0.9682, 0.7984, 0.2564], ["Mg", 0.3378, 0.8225, 0.5766], ["Y", 0.8671, 0.2565, 0.7357], ["Mg", 0.6687, 0.1032, 0.8548], ["Mg", 0.0164, 0.9993, 0.4269], ["Y", 0.0257, 0.5132, 0.3595], ["O", 0.371, 0.8263, 0.4119], ["Mg", 0.3547, 0.811, 0.3321], ["Mg", 0.8204, 0.8921, 0.8827], ["N", 0.5359, 0.1891, 0.8632], ["Y", 0.0982, 0.8593, 0.5301], ["Mg", 0.5202, 0.1424, 0.5181], ["O", 0.7825, 0.179, 0.2882], ["O", 0.2453, 0.293, 0.7285], ["Y", 0.0761, 0.2103, 0.5305], ["O", 0.3778, 0.3827, 0.3851], ["Mg", 0.1709, 0.3649, 0.4152], ["O", 0.4676, 0.0242, 0.3311], ["O", 0.592, 0.5335, 0.7264], ["O", 0.6335, 0.3698, 0.3416], ["N", 0.7998, 0.0575, 0.8932], ["Y", 0.4215, 0.0586, 0.7853], ["Y", 0.1672, 0.8949, 0.6943], ["O", 0.9275, 0.5839, 0.5637], ["Mg", 0.5554, 0.4952, 0.3424], ["Y", 0.6298, 0.8008, 0.4025], ["N", 0.7981, 0.991, 0.5604], ["Y", 0.6934, 0.8927, 0.761], ["O", 0.7236, 0.772, 0.8217], ["N", 0.4458, 0.4034, 0.8193], ["Y", 0.0959, 0.6957, 0.2477], ["O", 0.9936, 0.1709, 0.4418], ["Mg", 0.6846, 0.3556, 0.4207], ["Mg", 0.9947, 0.488, 0.6173], ["O", 0.8195, 0.3622, 0.6634], ["O", 0.2012, 0.0113, 0.3995], ["Mg", 0.9479, 0.2154, 0.8496], ["N", 0.9163, 0.9622, 0.3442], ["O", 0.2872, 0.6164, 0.8536], ["Y", 0.265, 0.3548, 0.2941], ["O", 0.696, 0.4992, 0.4735], ["O", 0.6173, 0.2861, 0.7476], ["O", 0.9908, 0.9017, 0.8563], ["O", 0.9499, 0.1682, 0.667], ["O", 0.158, 0.5402, 0.4266], ["O", 0.3566, 0.1099, 0.7026], ["Mg", 0.6229, 0.7715, 0.5418], ["O", 0.1359, 0.3469, 0.2246], ["O", 0.8822, 0.0903, 0.7813], ["O", 0.7994, 0.5638, 0.7973], ["O", 0.5851, 0.2104, 0.2342], ["Y", 0.4693, 0.4521, 0.4743], ["Y", 0.5525, 0.5969, 0.6529], ["O", 0.1432, 0.2591, 0.845], ["Mg", 0.3238, 0.6794, 0.4625], ["O", 0.2623, 0.8321, 0.7653], ["O", 0.1803, 0.5141, 0.6383], ["Mg", 0.7317, 0.3377, 0.283], ["O", 0.4729, 0.7466, 0.5934], ["N", 0.6745, 0.8597, 0.2254], ["Y", 0.8977, 0.9479, 0.6489], ["O", 0.6711, 0.8176, 0.6784], ["Mg", 0.9484, 0.7097, 0.6212], ["N", 0.2195, 0.2975, 0.5981], ["O", 0.017, 0.718, 0.4539], ["Y", 0.4192, 0.185, 0.3572], ["O", 0.6602, 0.0614, 0.6835], ["Y", 0.2139, 0.642, 0.7081], ["Y", 0.6696, 0.4502, 0.5684], ["Mg", 0.5237, 0.0173, 0.4081], ["O", 0.4792, 0.5394, 0.2804], ["Y", 0.2747, 0.4492, 0.7955], ["O", 0.6972, 0.0201, 0.4215], ["Mg", 0.3793, 0.7732, 0.806], ["Y", 0.5692, 0.0077, 0.2608], ["O", 0.0869, 0.4231, 0.7418], ["O", 0.8214, 0.853, 0.4559], ["O", 0.8249, 0.2848, 0.8209], ["O", 0.4381, 0.2761, 0.5271], ["O", 0.4054, 0.665, 0.7482], ["O", 0.2181, 0.6553, 0.5296], ["O", 0.3364, 0.8459, 0.6548], ["N", 0.0804, 0.3445, 0.3366], ["O", 0.2694, 0.163, 0.2934], ["N", 0.506, 0.176, 0.4375], ["Mg", 0.4771, 0.7053, 0.2572], ["O", 0.0201, 0.6474, 0.6787], ["Mg", 0.3096, 0.1049, 0.4718], ["Mg", 0.8229, 0.6801, 0.4377], ["O", 0.2512, 0.0758, 0.8179], ["O", 0.1207, 0.0511, 0.4977], ["Y", 0.1066, 0.9556, 0.3161], ["O", 0.5433, 0.5609, 0.5593], ["N", 0.3262, 0.9769, 0.5346], ["O", 0.8712, 0.39, 0.4187], ["O", 0.5186, 0.3549, 0.6401], ["Y", 0.314, 0.1717, 0.6007], ["O", 0.504, 0.6828, 0.472], ["N", 0.0762, 0.9192, 0.6139], ["Y", 0.7846, 0.5225, 0.7109], ["O", 0.9734, 0.3464, 0.5548], ["Y", 0.3444, 0.243, 0.874], ["Mg", 0.1851, 0.8204, 0.4088], ["Mg", 0.8108, 0.0197, 0.4808], ["Y", 0.2995, 0.5222, 0.5676], ["O", 0.9374, 0.4787, 0.271], ["Y", 0.8057, 0.1722, 0.6028], ["Mg", 0.9059, 0.7714, 0.797], ["O", 0.2492, 0.3988, 0.4897], ["O", 0.7553, 0.6235, 0.6348], ["Mg", 0.9747, 0.3213, 0.2636], ["Mg", 0.6981, 0.3624, 0.8219], ["Mg", 0.5286, 0.8702, 0.657], ["Y", 0.9993, 0.5092, 0.4913], ["Y", 0.78, 0.7835, 0.2926], ["O", 0.7085, 0.6625, 0.37], ["Y", 0.8788, 0.1427, 0.3633], ["Mg", 0.4413, 0.3298, 0.7358], ["N", 0.1406, 0.7494, 0.3312], ["Mg", 0.1462, 0.3268, 0.6696], ["N", 0.9709, 0.893, 0.7288], ["H", 0.5199, 0.2239, 0.2132], ["H", 0.7626, 0.9574, 0.227], ["H", 0.6788, 0.8325, 0.1871], ["H", 0.1491, 0.334, 0.1878], ["H", 0.8057, 0.0834, 0.9319], ["H", 0.0909, 0.9451, 0.8616], ["H", 0.2467, 0.6091, 0.888], ["H", 0.5383, 0.1784, 0.9035]]}, "structure_after_r2scan": {"lattice_angstrom": [[10.97, 0.0, 0.0], [-5.485, 9.5, 0.0], [0.0, 0.0, 25.169]], "sites_fractional": [["W", 0.1403, 0.7089, 0.0559], ["S", 0.806, 0.3741, 0.9941], ["S", 0.8069, 0.3758, 0.1193], ["W", 0.3062, 0.0421, 0.0564], ["S", 0.9737, 0.7073, 0.9931], ["S", 0.9742, 0.7091, 0.1183], ["W", 0.1403, 0.2088, 0.0562], ["S", 0.8072, 0.8744, 0.9936], ["S", 0.8115, 0.8763, 0.1164], ["W", 0.3066, 0.5423, 0.0558], ["S", 0.9751, 0.2107, 0.9945], ["S", 0.9721, 0.2074, 0.1186], ["W", 0.4722, 0.875, 0.0573], ["S", 0.1394, 0.5418, 0.9936], ["S", 0.1404, 0.543, 0.1187], ["W", 0.4747, 0.3768, 0.0562], ["S", 0.1417, 0.0437, 0.993], ["S", 0.1396, 0.0417, 0.1185], ["W", 0.6405, 0.7084, 0.0559], ["S", 0.3074, 0.3752, 0.9933], ["S", 0.3082, 0.3761, 0.1177], ["W", 0.8066, 0.0423, 0.0559], ["S", 0.4738, 0.7103, 0.9939], ["S", 0.4722, 0.7066, 0.1185], ["W", 0.6395, 0.2092, 0.0573], ["S", 0.3075, 0.8758, 0.9939], ["S", 0.3052, 0.8756, 0.1192], ["W", 0.807, 0.5419, 0.0562], ["S", 0.473, 0.2095, 0.9946], ["S", 0.4721, 0.2095, 0.1188], ["W", 0.9757, 0.8753, 0.0551], ["S", 0.6409, 0.5423, 0.9934], ["S", 0.6411, 0.543, 0.1188], ["W", 0.9734, 0.3756, 0.0567], ["S", 0.6362, 0.0418, 0.9955], ["S", 0.6402, 0.0423, 0.1195], ["Y", 0.0893, 0.0924, 0.7731], ["O", 0.3482, 0.7715, 0.2507], ["O", 0.6465, 0.2056, 0.5792], ["O", 0.5608, 0.8149, 0.323], ["Y", 0.5727, 0.1752, 0.6675], ["Mg", 0.6211, 0.5692, 0.7997], ["O", 0.5434, 0.9434, 0.8096], ["O", 0.9699, 0.7919, 0.2551], ["Mg", 0.337, 0.8059, 0.5759], ["Y", 0.8694, 0.2411, 0.738], ["Mg", 0.6706, 0.1001, 0.8565], ["Mg", 0.016, 0.9876, 0.4268], ["Y", 0.0268, 0.5034, 0.361], ["O", 0.3699, 0.8153, 0.4115], ["Mg", 0.3546, 0.8024, 0.3321], ["Mg", 0.8342, 0.9299, 0.8571], ["N", 0.5361, 0.1836, 0.8653], ["Y", 0.0999, 0.8425, 0.5296], ["Mg", 0.5237, 0.1277, 0.5187], ["O", 0.7857, 0.1689, 0.2872], ["O", 0.2502, 0.2863, 0.7299], ["Y", 0.0804, 0.1937, 0.5309], ["O", 0.3818, 0.3708, 0.3829], ["Mg", 0.1723, 0.353, 0.4161], ["O", 0.4691, 0.0147, 0.3309], ["O", 0.59, 0.5186, 0.7246], ["O", 0.6362, 0.3581, 0.3412], ["N", 0.8067, 0.067, 0.8983], ["Y", 0.4198, 0.0494, 0.7858], ["Y", 0.1716, 0.8841, 0.693], ["O", 0.9297, 0.5688, 0.5639], ["Mg", 0.5613, 0.4859, 0.3409], ["Y", 0.6309, 0.7889, 0.4028], ["N", 0.7962, 0.9792, 0.5624], ["Y", 0.6596, 0.8714, 0.7562], ["O", 0.7218, 0.7667, 0.8136], ["N", 0.4507, 0.3957, 0.82], ["Y", 0.0964, 0.6852, 0.2495], ["O", 0.9938, 0.1581, 0.4431], ["Mg", 0.688, 0.3422, 0.4199], ["Mg", 0.0026, 0.4796, 0.6192], ["O", 0.8247, 0.3445, 0.6652], ["O", 0.2028, 0.0021, 0.3985], ["Mg", 0.9554, 0.2236, 0.8537], ["N", 0.9195, 0.9573, 0.344], ["O", 0.2783, 0.6014, 0.8572], ["Y", 0.2685, 0.3455, 0.2956], ["O", 0.7012, 0.4854, 0.4728], ["O", 0.6178, 0.2729, 0.748], ["O", 0.9926, 0.9, 0.8522], ["O", 0.9538, 0.1532, 0.6719], ["O", 0.1591, 0.5272, 0.4275], ["O", 0.3593, 0.0994, 0.7023], ["Mg", 0.6254, 0.7562, 0.5394], ["O", 0.144, 0.3515, 0.225], ["O", 0.8717, 0.0656, 0.79], ["O", 0.8001, 0.5554, 0.7956], ["O", 0.5834, 0.1994, 0.2328], ["Y", 0.4732, 0.437, 0.4744], ["Y", 0.5531, 0.5782, 0.6498], ["O", 0.1458, 0.255, 0.8472], ["Mg", 0.3252, 0.6702, 0.4625], ["O", 0.2613, 0.8221, 0.7662], ["O", 0.1894, 0.5045, 0.6399], ["Mg", 0.7332, 0.3255, 0.2827], ["O", 0.4722, 0.7301, 0.5889], ["N", 0.6705, 0.8509, 0.2236], ["Y", 0.8998, 0.9326, 0.6503], ["O", 0.6683, 0.7987, 0.6754], ["Mg", 0.9506, 0.6953, 0.6212], ["N", 0.2216, 0.283, 0.5993], ["O", 0.0166, 0.7014, 0.4528], ["Y", 0.4192, 0.1755, 0.3584], ["O", 0.6617, 0.0425, 0.6888], ["Y", 0.2219, 0.6352, 0.7091], ["Y", 0.6738, 0.4346, 0.5678], ["Mg", 0.5238, 0.006, 0.4086], ["O", 0.4809, 0.5289, 0.2793], ["Y", 0.2784, 0.4418, 0.7964], ["O", 0.6964, 0.0072, 0.4225], ["Mg", 0.369, 0.7629, 0.8121], ["Y", 0.5734, 0.999, 0.2625], ["O", 0.0905, 0.4131, 0.7439], ["O", 0.8197, 0.8399, 0.4574], ["O", 0.8265, 0.2792, 0.8216], ["O", 0.4428, 0.2624, 0.5283], ["O", 0.4136, 0.665, 0.7551], ["O", 0.2153, 0.6403, 0.5293], ["O", 0.3483, 0.837, 0.6544], ["N", 0.0829, 0.3353, 0.3373], ["O", 0.2746, 0.1541, 0.2909], ["N", 0.5077, 0.1658, 0.4377], ["Mg", 0.476, 0.6949, 0.259], ["O", 0.0252, 0.6336, 0.6782], ["Mg", 0.3116, 0.0912, 0.4725], ["Mg", 0.824, 0.668, 0.4377], ["O", 0.2516, 0.0707, 0.8181], ["O", 0.1214, 0.0344, 0.4972], ["Y", 0.1091, 0.9483, 0.3151], ["O", 0.5484, 0.5458, 0.5575], ["N", 0.329, 0.9599, 0.5329], ["O", 0.8715, 0.3665, 0.4177], ["O", 0.5269, 0.3406, 0.64], ["Y", 0.3191, 0.1614, 0.6018], ["O", 0.5027, 0.666, 0.4702], ["N", 0.0775, 0.9041, 0.613], ["Y", 0.7829, 0.5045, 0.71], ["O", 0.9843, 0.3372, 0.556], ["Y", 0.3459, 0.2373, 0.8743], ["Mg", 0.1851, 0.8111, 0.4087], ["Mg", 0.8109, 0.0095, 0.4822], ["Y", 0.2972, 0.5064, 0.5662], ["O", 0.9383, 0.4681, 0.2711], ["Y", 0.8177, 0.1667, 0.6041], ["Mg", 0.9057, 0.7638, 0.7939], ["O", 0.2525, 0.3805, 0.4895], ["O", 0.7581, 0.6072, 0.6348], ["Mg", 0.9796, 0.3129, 0.265], ["Mg", 0.6967, 0.3548, 0.8218], ["Mg", 0.5422, 0.8639, 0.6479], ["Y", 0.9989, 0.4937, 0.4916], ["Y", 0.783, 0.7806, 0.2931], ["O", 0.7132, 0.6543, 0.3688], ["Y", 0.8799, 0.1375, 0.3658], ["Mg", 0.4431, 0.3172, 0.7352], ["N", 0.1395, 0.7404, 0.3314], ["Mg", 0.1503, 0.3158, 0.6707], ["N", 0.9842, 0.8892, 0.7272], ["H", 0.4993, 0.2056, 0.229], ["H", 0.7635, 0.9445, 0.2219], ["H", 0.6647, 0.8141, 0.1862], ["H", 0.164, 0.3408, 0.1889], ["H", 0.7965, 0.0477, 0.9374], ["H", 0.0946, 0.9478, 0.8542], ["H", 0.2225, 0.5852, 0.8885], ["H", 0.5347, 0.1641, 0.9052]]}, "definitions": "The barrier for holes is the channel's valence edge less the insulator's, and that for electrons is the insulator's conduction edge less the channel's. By our own rule, the glass's valence edge passes over one filled level for every 20 anions, which in oxides usually puts it 0.2 to 0.7 eV under the highest, and with nitrogen can put it further. Its conduction edge passes over up to as many empty levels that are spread over fewer than ten atoms.", "notes_on_the_results": {"why_null": "Most of this design's stacks have no gap, so charge can cross their interfaces and pin the line-up. The mean barriers are left null, as are those of each stack with no gap."}, "run_times": ["r²SCAN and HSE06 on the channel in our DFT code, 2 runs (3 to 12 atoms): 22 to 28 s each on 16 vCPUs (AMD EPYC, Intel Xeon).", "melt, quench and vibrations of the glass with PET-MAD, 6 runs (111 atoms): 2,197 to 2,276 s each on 4 vCPUs (AMD EPYC).", "r²SCAN relaxation of the glass in our DFT code, 6 runs (111 atoms): 124 to 615 s each on 16 vCPUs (AMD EPYC, Intel Xeon).", "levels of the glass in our DFT code, once with HSE06 and twice with dielectric-dependent PBE0, 6 runs (111 atoms): 266 to 409 s each on 16 vCPUs (AMD EPYC).", "melt and quench of the film with PET-MAD, 16 runs (136 atoms): 1,553 to 2,861 s each on 4 vCPUs (AMD EPYC).", "relaxation of the sheet on the film with PET-MAD and D3, 16 runs (172 atoms): 192 to 574 s each on 4 vCPUs (AMD EPYC, Intel Xeon).", "r²SCAN+rVV10 relaxation of the stack in our DFT code, 16 runs (172 atoms): 74 to 234 s each on 16 vCPUs (AMD EPYC)."]}